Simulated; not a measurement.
{"property": "the formation energy of a kink in a step, from a kinked vicinal face", "crystal": "bcc W", "terrace": "(211)", "step": "the step along [-111]", "kinked_faces": "(15 5 8) and (15 7 10)", "series": ["Kinks in the step along [-111] on W(211), by the kinks' spacing", "Kinks every 3 periods in the step along [-111] between the (211) terraces of bcc crystals, by the crystal"], "method": "Plane-wave PAW DFT in VASP 6.6.1, in r²SCAN+rVV10, PBEsol, RPBE and LDA, with the dataset W_sv (made for PBE), a cutoff of 400 eV and 0.3 eV of first-order Methfessel–Paxton smearing, from which the energies are extrapolated to none. In rVV10, b is 11.95. PBEsol relaxed the atoms, keeping their symmetry, until no force passed 0.008 eV/Å, with rough real-space projectors and at least 9 k-points in the whole zone. Each method's energy is a single point on that structure, stretched to the method's own bulk lattice, on at least 42 k-points in PBEsol and as dense a mesh in the others. Each slab's energy includes a small correction for the truncation of its Ewald sum. The runs have no spin. There is no spin–orbit, zero-point or thermal term. No reconstruction was tried, though some real faces and edges have one.", "definitions": "At a kink a step moves sideways by one row of atoms. Its energy is that of a vicinal face with regularly kinked steps, less that of its terraces, from flat slabs, and less that of the same length of straight step, from a vicinal face with nearly the same terraces' width and thickness. It includes the kinks' interaction at this spacing. This step has 2 sorts of kink, and the value is their mean, which is half the energy of making a pair. The energy of one that turns one way, against one that turns the other, depends on our measuring the step's length by perpendicular projection. The distance between thermal kinks is an estimate for independent single kinks with no vibrational entropy: a × (1 + exp(ε/kT)/2), where a is the spacing of the edge's atoms and ε is the kink's energy. Each slab was cut from the bulk crystal with a centre of inversion, so that its two faces are alike, and no atom is held. Lengths are in Å, and atoms are listed from the outermost in. Neighbours are those within 3.28 Å as cut. An atom's move and the mean change in its distances to them are from the slab as cut. Its d centre is the mean energy of its filled d states, relative to the Fermi level.", "kink_energy_meV": {"r²SCAN+rVV10": 444, "PBEsol": 418, "RPBE": 383, "LDA": 420}, "changes_in_PBEsol's_kink_energy_in_numerical_checks": {"slabs about 9.5 Å thick in place of 12.5": "+23 meV (5%)", "a k-mesh about 1.25 times as coarse each way": "-17 meV (4%)"}, "trial_with_spin": "In r²SCAN+rVV10, on the relaxation's k-mesh and begun with 1 μB on each transition-metal atom, a thinner kinked slab kept no moment over 0.05 μB.", "mean_distance_between_thermal_kinks_nm": {"25 °C": {"r²SCAN+rVV10": 4400000.0, "PBEsol": 1600000.0, "RPBE": 410000.0, "LDA": 1700000.0}, "200 °C": {"r²SCAN+rVV10": 7300.0, "PBEsol": 3900.0, "RPBE": 1700.0, "LDA": 4000.0}, "400 °C": {"r²SCAN+rVV10": 290.0, "PBEsol": 190.0, "RPBE": 100.0, "LDA": 190.0}}, "in_PBEsol": {"kinked_slabs": [{"kinks'_spacing_ang": 8.2, "terraces'_mean_width_ang": 10.7, "missing_neighbours_per_kink_beyond_the_straight_step's": 0.67, "fall_in_the_kink's_energy_by_relaxation_meV": 107, "this_kink's_own_energy_meV": 491, "its_changes_in_numerical_checks": {"slabs about 9.5 Å thick in place of 12.5": "+31 meV (6%)", "a k-mesh about 1.25 times as coarse each way": "-19 meV (4%)"}, "face": "(15 5 8)", "atoms": {"W": 70}, "thickness_in_the_terrace's_layers": 9.8, "cell_ang": [[9.337, 0.0, 0.0], [-3.201, 9.454, 0.0], [0.0, 0.0, 24.3]], "upper_face's_atoms_that_lack_neighbours": ["W at 4.70 6.87 18.07; 7 neighbours; moved by +0.04 +0.02 -0.22; bonds -3.6%; d centre -2.19 eV", "W at 7.02 5.61 17.92; 8 neighbours; moved by -0.05 +0.06 -0.19; bonds -3.1%; d centre -2.33 eV", "W at 0.08 4.33 17.78; 8 neighbours; moved by -0.05 +0.07 -0.16; bonds -2.5%; d centre -2.23 eV", "W at 2.47 3.04 17.60; 8 neighbours; moved by -0.07 +0.08 -0.16; bonds -2.5%; d centre -2.23 eV", "W at 4.89 1.73 17.43; 8 neighbours; moved by -0.05 +0.06 -0.15; bonds -2.5%; d centre -2.23 eV", "W at 7.29 0.42 17.27; 9 neighbours; moved by -0.05 +0.04 -0.13; bonds -1.9%; d centre -2.28 eV", "W at -2.86 8.55 17.13; 10 neighbours; moved by -0.06 +0.01 -0.09; bonds -1.8%; d centre -2.56 eV", "W at -0.45 7.27 16.97; 10 neighbours; moved by -0.05 +0.03 -0.08; bonds -1.5%; d centre -2.48 eV", "W at 1.97 5.97 16.83; 11 neighbours; moved by -0.04 +0.02 -0.04; bonds -1.0%; d centre -2.51 eV", "W at 4.39 4.67 16.71; 12 neighbours; moved by -0.01 +0.01 +0.02; bonds -0.8%; d centre -2.75 eV", "W at 6.80 3.36 16.54; 12 neighbours; moved by -0.01 +0.00 +0.03; bonds -0.6%; d centre -2.70 eV", "W at -0.14 2.04 16.37; 12 neighbours; moved by +0.00 -0.02 +0.04; bonds -0.4%; d centre -2.65 eV", "W at 2.27 0.75 16.20; 12 neighbours; moved by +0.01 -0.01 +0.05; bonds -0.3%; d centre -2.63 eV", "W at 1.48 8.92 16.02; 12 neighbours; moved by +0.01 -0.01 +0.04; bonds -0.4%; d centre -2.66 eV", "W at 3.86 7.63 15.81; 13 neighbours; moved by +0.00 +0.00 +0.01; bonds -0.8%; d centre -3.11 eV"]}, {"kinks'_spacing_ang": 8.2, "terraces'_mean_width_ang": 11.7, "missing_neighbours_per_kink_beyond_the_straight_step's": 1.33, "fall_in_the_kink's_energy_by_relaxation_meV": 199, "this_kink's_own_energy_meV": 346, "its_changes_in_numerical_checks": {"slabs about 9.5 Å thick in place of 12.5": "+14 meV (4%)", "a k-mesh about 1.25 times as coarse each way": "-15 meV (4%)"}, "face": "(15 7 10)", "atoms": {"W": 76}, "thickness_in_the_terrace's_layers": 9.7, "cell_ang": [[9.337, 0.0, 0.0], [-4.535, 10.318, 0.0], [0.0, 0.0, 24.2]], "upper_face's_atoms_that_lack_neighbours": ["W at 5.36 7.32 17.98; 7 neighbours; moved by -0.11 -0.04 -0.24; bonds -4.0%; d centre -2.13 eV", "W at 3.01 6.07 17.85; 8 neighbours; moved by -0.06 +0.01 -0.21; bonds -2.9%; d centre -2.28 eV", "W at 0.60 4.75 17.70; 8 neighbours; moved by -0.06 -0.01 -0.20; bonds -2.7%; d centre -2.21 eV", "W at 7.55 3.47 17.55; 8 neighbours; moved by -0.05 +0.00 -0.18; bonds -2.8%; d centre -2.23 eV", "W at 5.15 2.16 17.40; 8 neighbours; moved by -0.05 +0.00 -0.16; bonds -2.7%; d centre -2.22 eV", "W at 2.75 0.88 17.26; 8 neighbours; moved by -0.05 +0.02 -0.14; bonds -2.6%; d centre -2.19 eV", "W at -4.17 9.86 17.13; 9 neighbours; moved by -0.04 -0.03 -0.12; bonds -1.9%; d centre -2.37 eV", "W at 2.76 8.59 16.97; 10 neighbours; moved by -0.04 -0.01 -0.10; bonds -2.0%; d centre -2.52 eV", "W at 0.39 7.28 16.83; 10 neighbours; moved by -0.01 -0.02 -0.09; bonds -1.7%; d centre -2.47 eV", "W at -2.03 6.00 16.72; 11 neighbours; moved by -0.03 +0.00 -0.03; bonds -1.0%; d centre -2.62 eV", "W at 4.92 4.68 16.60; 12 neighbours; moved by -0.01 -0.02 +0.01; bonds -1.0%; d centre -2.75 eV", "W at 2.54 3.40 16.45; 12 neighbours; moved by +0.01 -0.01 +0.03; bonds -0.9%; d centre -2.70 eV", "W at 0.14 2.11 16.29; 12 neighbours; moved by +0.01 +0.00 +0.03; bonds -0.8%; d centre -2.70 eV", "W at 7.10 0.82 16.14; 12 neighbours; moved by +0.03 +0.01 +0.04; bonds -0.7%; d centre -2.64 eV", "W at 0.16 9.84 15.98; 12 neighbours; moved by +0.03 +0.00 +0.05; bonds -0.6%; d centre -2.64 eV", "W at -2.22 8.55 15.85; 13 neighbours; moved by +0.05 +0.02 +0.08; bonds -0.5%; d centre -2.76 eV"]}], "straight_slab": {"terraces'_width_ang": 11.2, "face": "(523)", "atoms": {"W": 24}, "thickness_in_the_terrace's_layers": 9.6, "cell_ang": [[2.734, 0.0, 0.0], [0.911, 11.234, 0.0], [0.0, 0.0, 23.8]], "upper_face's_atoms_that_lack_neighbours": ["W at 1.75 6.09 17.60; 8 neighbours; moved by -0.07 +0.03 -0.19; bonds -2.5%; d centre -2.22 eV", "W at 1.76 1.66 17.12; 8 neighbours; moved by -0.07 +0.03 -0.16; bonds -2.6%; d centre -2.21 eV", "W at 2.69 8.42 16.67; 10 neighbours; moved by -0.05 +0.00 -0.09; bonds -1.7%; d centre -2.47 eV", "W at 2.71 3.99 16.27; 12 neighbours; moved by -0.02 +0.00 +0.02; bonds -0.8%; d centre -2.71 eV", "W at 0.94 10.78 15.79; 12 neighbours; moved by +0.03 -0.01 +0.05; bonds -0.5%; d centre -2.63 eV"]}}, "bulk_lattices_ang": {"r²SCAN+rVV10": {"a": 3.168}, "PBEsol": {"a": 3.156}, "RPBE": {"a": 3.198}, "LDA": {"a": 3.142}}, "run_times": ["r²SCAN+rVV10 fit of a bulk lattice, in VASP (1 atoms): 93 s on 16 vCPUs (AMD EPYC).", "PBEsol fit of a bulk lattice, in VASP (1 atoms): 35 s on 16 vCPUs (AMD EPYC).", "RPBE fit of a bulk lattice, in VASP (1 atoms): 32 s on 16 vCPUs (AMD EPYC).", "LDA fit of a bulk lattice, in VASP (1 atoms): 31 s on 16 vCPUs (AMD EPYC).", "PBEsol relaxation of a slab, in VASP, 17 runs (6 to 24 atoms): 244 to 3,998 s each on 16 vCPUs (AMD EPYC, Intel Xeon).", "r²SCAN+rVV10 single point of a slab, in VASP, 16 runs (6 to 24 atoms): 599 to 5,582 s each on 16 vCPUs (AMD EPYC).", "PBEsol relaxation of a slab, in VASP, 4 runs (53 to 76 atoms): 1,476 to 3,445 s each on 32 vCPUs (AMD EPYC, Intel Xeon).", "r²SCAN+rVV10 single point of a slab, in VASP, 3 runs (53 to 76 atoms): 1,003 to 10,848 s each on 32 vCPUs (AMD EPYC).", "PBEsol single point of a slab, in VASP, 18 runs (6 to 24 atoms): 238 to 2,689 s each on 16 vCPUs (AMD EPYC, Intel Xeon).", "PBEsol single point of a slab, in VASP, 6 runs (53 to 76 atoms): 3,228 to 7,809 s each on 32 vCPUs (AMD EPYC).", "RPBE single point of a slab, in VASP, 16 runs (6 to 24 atoms): 147 to 3,346 s each on 16 vCPUs (AMD EPYC, Intel Xeon).", "RPBE single point of a slab, in VASP, 2 runs (70 to 76 atoms): 5,276 to 5,658 s each on 32 vCPUs (AMD EPYC).", "LDA single point of a slab, in VASP, 16 runs (6 to 24 atoms): 195 to 2,530 s each on 16 vCPUs (AMD EPYC, Intel Xeon).", "LDA single point of a slab, in VASP, 2 runs (70 to 76 atoms): 5,098 to 6,374 s each on 32 vCPUs (AMD EPYC)."]}